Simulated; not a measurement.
{"formula": "Tl3Bi2I9", "space_group": "P2_1/c", "property": "Bader charges", "method": {"name": "r²SCAN+rVV10, with Bader's analysis of the density", "program": "our DFT code", "known_error": "In our tests on over 100 crystals, our DFT code's and VASP's mean charges of an element differed by 0.01 e in the median, and by about 0.3 e at most, in perchlorates, where our DFT code's match a calculation with all the electrons."}, "notes": ["Sites are numbered by element in the order of the structure's list, and are given only where an element's atoms differ by 0.05 e or more.", "A Bader charge is not an oxidation state: in a salt it's usually smaller, and in an alloy it also counts how the atoms share the space.", "Our own script averages the atoms' charges, and gives any maximum of the density on a bond between two like atoms of a non-metal or metalloid to those atoms.", "The values leave out spin–orbit coupling.", "The remaining notes are on the crystal's structure and ground state.", "Without spin–orbit coupling, the gap in r²SCAN+rVV10 of a compound of Pb, Bi or Po can be far wider than the real one, as it is in PbTe and Bi₂Te₃.", "With spin–orbit coupling a gap in r²SCAN+rVV10 is usually too narrow, so it needn't be nearer the real one than the gap without."], "caution": "The crystal's structure or ground state is in some doubt; see the notes after the results.", "values": {"mean_charges_e": {"Tl": 0.62, "Bi": 1.17, "I": -0.47}, "charges_of_unlike_sites_e": {"I1": -0.52, "I2": -0.45, "I3": -0.45, "I4": -0.43, "I5": -0.5, "I6": -0.44, "I7": -0.45, "I8": -0.43, "I9": -0.52}, "mean_basin_volumes_Å3": {"Tl": 32.1, "Bi": 24.7, "I": 47.7}}, "structure": {"cell": {"a": 14.367, "b": 7.67, "c": 24.528, "beta": 121.63}, "sites": [["Tl", "4e", 0.0151, 0.0458, 0.385], ["Tl", "4e", 0.3281, 0.5522, 0.7888], ["Tl", "4e", 0.3449, 0.0462, 0.0462], ["Bi", "4e", 0.174, 0.4969, 0.3422], ["Bi", "4e", 0.3259, 0.5187, 0.1571], ["I", "4e", 0.0663, 0.6637, 0.7531], ["I", "4e", 0.094, 0.6095, 0.4268], ["I", "4e", 0.1434, 0.1721, 0.547], ["I", "4e", 0.1929, 0.6615, 0.6231], ["I", "4e", 0.2275, 0.1367, 0.7386], ["I", "4e", 0.2713, 0.1663, 0.4132], ["I", "4e", 0.3891, 0.6726, 0.421], ["I", "4e", 0.4314, 0.6151, 0.0852], ["I", "4e", 0.4737, 0.1615, 0.2084]], "relaxed_in": "r²SCAN+rVV10", "starting_structure": "a calculated one from the Materials Project"}, "ground_state": {"method": "r²SCAN+rVV10", "program": "our DFT code", "energy_above_hull_meV_per_atom": 2, "magnetic_order": "none"}, "notes_on_the_results": {"notes": ["The remaining notes are on the crystal's structure and ground state.", "The ground state's band edges weren't searched for again with spin–orbit coupling, so its gap with that may be too wide."]}, "run_times": {"this_property": ["Our DFT code, r²SCAN+rVV10 single point with Bader charges (56 atoms, 24 k-points): 3.2 min on 16 vCPUs (Intel Xeon)."]}}